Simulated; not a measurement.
{"formula": "Na7O2I3", "space_group": "I4/mmm", "property": "orbital make-up of the electronic states", "method": {"name": "r²SCAN, with Löwdin's projections of the states", "program": "our DFT code", "known_error": "In our tests on 61 crystals, our DFT code and VASP agreed within 0.05 eV on a centre and 1 point on a share nine times in ten, but another choice of orbitals often changes a share by 10 to 60% of itself, and typically moves a centre by 0.1 eV, or by 0.3 for an early metal's d and 0.7 for a metal's p."}, "notes": ["Our DFT code projects the states on free atoms' orbitals, made orthogonal by Löwdin's method, and our own script averages over energy, so counts and shares are approximate.", "A shell's centre is the mean energy of the middle 80% of its filled states, over all its element's atoms, and its marks are the means around their 10% and 90% points. Its count includes its share of the bonds, so a formally empty shell has one too.", "What a shell has below the lowest energy that is counted, as in the 2s bands of N, O and F, is left out, so its count can be short.", "Energies are from the valence-band top, and states are counted down to −12 eV. A shell may have gaps between its marks, so its centre is a mean and needn't be a level. Weight in a distant band can pull a mark far out, and the centre too.", "The shares of the highest filled and the lowest empty state are means over any states that are degenerate with them. Those within 0.3 eV can differ, since a flatter band nearby can outweigh that state.", "These states are calculated without spin–orbit coupling, which would split I 5p.", "The remaining notes are on the crystal's structure and ground state.", "The gap in r²SCAN is typically 20 to 30% too narrow, by our tests."], "caution": "Some of these results are doubtful; see the notes after them.", "structure": {"cell": {"a": 4.653, "c": 25.28}, "sites": [["Na", "2a", 0, 0, 0], ["Na", "4e", 0, 0, 0.1817], ["Na", "8g", 0, 0.5, 0.0929], ["O", "4e", 0, 0, 0.0921], ["I", "2b", 0, 0, 0.5], ["I", "4e", 0, 0, 0.3115]], "relaxed_in": "r²SCAN", "starting_structure": "a calculated one, made by putting other elements into a structure from the Materials Project or the Crystallography Open Database and relaxing it with the learned potential PET-OMat"}, "values": {"filled_shells": {"O 2p": {"electrons_per_atom": 5.4, "centre_eV": -0.24, "lower_mark_eV": -0.5, "upper_mark_eV": -0.1}, "I 5p": {"electrons_per_atom": 5.7, "centre_eV": -2.72, "lower_mark_eV": -3.4, "upper_mark_eV": -2.0}}, "shares_within_0.3_eV_of_the_valence_band_top_percent": {"O 2p": 89, "I 5p": 5, "the rest": 6}, "shares_within_0.3_eV_of_the_conduction_band_bottom_percent": {"I 5p": 3, "O 2p": 2, "the rest": 96}, "shares_of_the_highest_filled_state_percent": {"O 2p": 91, "I 5p": 5, "the rest": 4}, "shares_of_the_lowest_empty_state_percent": {"the rest": 100}}, "ground_state": {"method": "r²SCAN", "program": "our DFT code", "energy_above_hull_meV_per_atom": 0, "magnetic_order": "none"}, "notes_on_the_results": {"notes": ["The rest of the states lies in shells that aren't named, such as most elements' outer s, or in no orbital, as between the atoms. At the conduction-band bottom it is so large that the named shells are a poor description. Most metals' empty p shells aren't projected on, so their neighbours' counts and shares take in part of that weight."]}, "run_times": {"this_property": ["Our DFT code, r²SCAN single point with density of states (12 atoms, 6×6×6 k-mesh, 12×12×12 k-mesh for the density of states): 28 s on 16 vCPUs (Intel Xeon)."]}}